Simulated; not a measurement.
{"formula": "TaNiAl", "space_group": "Amm2", "property": "plasma frequency and Fermi velocity", "method": {"name": "r²SCAN", "program": "The DFT code and BoltzTraP2 26.3.1", "known_error": "In our tests on 28 metals, its plasma frequencies missed the measured ones by 13% in the median and were mostly too high, most of all in the magnets Fe and FeSn, at 1.7 and 2.6 times the measured."}, "notes": ["BoltzTraP2 interpolated the bands from 843 irreducible k-points. The sums over the Fermi surface are at 300 K, without spin–orbit coupling. The plasma frequency is Drude's, unscreened. All electrons are taken to have one mean free path λ, which isn't calculated. Correlations that make electrons heavier are left out.", "These are the figures of the magnetic order that is given, and can change much with that order."], "caution": "The crystal's structure or ground state is in some doubt; see the notes after the results.", "values": {"plasma_frequency_eV": 1.88, "rms_fermi_velocity_1e5_m_per_s": 1.6, "resistivity_times_mean_free_path_1e-16_ohm_m2": 24.1, "lowest_plasma_frequency_eV": 1.3, "highest_plasma_frequency_eV": 2.11, "resistivity_times_mean_free_path_along_best_axis_1e-16_ohm_m2": 19.2, "resistivity_times_mean_free_path_along_worst_axis_1e-16_ohm_m2": 47.7}, "structure": {"cell": {"a": 7.958, "b": 4.99, "c": 8.407}, "sites": [["Ta", "4c", 0.1784, 0, 0], ["Ta", "4c", 0.3033, 0, 0.3286], ["Ni", "2a", 0, 0, 0.4927], ["Ni", "2b", 0.5, 0, 0.8236], ["Ni", "4d", 0, 0.2407, 0.2496], ["Al", "4c", 0.2374, 0, 0.6701], ["Al", "4e", 0.5, 0.2427, 0.0697]], "relaxed_in": "r²SCAN", "starting_structure": "a calculated one from the Materials Project"}, "ground_state": {"method": "r²SCAN", "program": "dft", "energy_above_hull_meV_per_atom": 34, "magnetic_order": "antiferromagnetic", "kind_of_order_is_decided_in_this_method": false}, "notes_on_the_results": {"notes": ["The plasma frequency is 2.11 eV along c, 2.10 along b and 1.30 along a, with a root mean square of 1.88. On their own k-mesh, these sums have 0.73 states per eV and atom at the Fermi level.", "The resistivity times λ is 19.2 × 10⁻¹⁶ Ω m² along c, 19.5 along b and 47.7 along a, with a harmonic mean of 24.1.", "The remaining notes are on the crystal's structure and ground state.", "The crystal lies 34 meV per atom above another structure of this formula, one from Alexandria in space group Imma.", "The magnetic order is undecided, since the lowest states are too close to rank with confidence. DFT often gives a metal weak moments that the real one lacks, so this one's may not be real."]}, "run_times": {"this_property": ["r²SCAN single point with band energies, 13 runs (24 atoms, 300 k-points, spin-polarised): from 72 s (bands at 124 k-points) to 6.1 min (bands at 281 k-points) on 16 vCPUs, summing to 40 min.", "BoltzTraP2, band interpolation and Boltzmann transport, 4 runs (24 atoms, 26 bands): from 8 s (62 irreducible k-points) to 10 s (843 irreducible k-points) on 4 vCPUs (AMD EPYC), summing to 34 s.", "Together these used 11 vCPU-hours."]}}